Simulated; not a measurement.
{"material": "amorphous SiO₂/largely crystalline HfO₂ with an oxide layer of 75% La and 25% Zr", "family": "dipole layers between amorphous silica and largely crystalline hafnia", "design": {"dopant": "La", "codopant": "Zr", "share": 25}, "added_cations_1e14_per_cm2": {"La": 5.44, "Zr": 1.81}, "method": "Learned potentials made this structure. NEP89 quenched the two films, and PET-MAD relaxed them, and then, with every mass set to 25 u, melted the middle of the stack at 5000 K, held it at 3200 K for 4.5 ps, cooled it to 1400 K in 9 ps and then to 100 K, and relaxed it. r²SCAN at 500 eV (PAW, Γ point, dipole correction) then relaxed it for up to 12 steps, towards 0.12 eV/Å. Atoms tagged 0 stayed where the potentials put them, and those tagged 2 moved as one body. The undoped stacks' and crystalline oxides' values were calculated beforehand in the DFT code, with the same PAW files. A threshold shift is the vacuum step of a blank, which is the same stack with a layer of HfO₂, less this stack's.", "check_against_measurements": "This method missed its check: for six elements, differences between mean shifts were 0.32 V off, where 0.25 was allowed and predicting no change gives 0.44. That supports a large change's direction, and not its size. The other quantities are unchecked. No measured shift was compared for Zr.", "limits": "There is no silicon channel, gate metal or fixed charge, and the layer was put at the interface by hand. The potentials have no explicit long-range electrostatics. PET-MAD's energies favour large dipoles more than r²SCAN's do, so it probably exaggerates differences between layers. The slab's free faces can set its gap. The melt's height is fixed by an assumed volume for each oxide, which the added thickness mostly repeats.", "note": "This is one small glass. Its step scatters from glass to glass by 0.6 to 1.2 V, depending on the layer, so only the mean of many is a prediction. A state's shares are as the DFT code divides it among the atoms, and another division would give other shares.", "zero_of_the_shifts": "The blank only adds HfO₂ to HfO₂, which should shift nothing, yet its vacuum step lies 0.26 ± 0.05 V from that of the stack with no layer, for an unknown cause. So the zero of these shifts is unsure by about that much, and those from the blank were mostly more negative than the measured ones.", "threshold_shift_of_all_cells_V": {"mean": -0.582, "standard_error": 0.071, "cells": 128, "mean_from_the_stack_with_no_layer": -0.317}, "r2SCAN": {"vacuum_step_hafnia_less_silica_eV": -0.271, "slab_gap_eV": 4.275, "highest_filled_state_shares": {"Si": 0.0, "O": 0.95, "Hf": 0.04, "La": 0.01, "Zr": 0.0}, "lowest_empty_state_shares": {"Si": 0.02, "O": 0.43, "Hf": 0.12, "La": 0.39, "Zr": 0.04}, "threshold_shift_V": -1.345, "largest_force_left_eV_per_angstrom": 0.289, "dopants": {"La": {"effective_coordination_number": 5.5, "oxygen_bond_angstrom": 2.439, "share_of_its_oxygens_on_Si": 0.22, "share_of_its_oxygens_on_Hf": 0.67}, "Zr": {"effective_coordination_number": 5.52, "oxygen_bond_angstrom": 2.096, "share_of_its_oxygens_on_Si": 0.0, "share_of_its_oxygens_on_Hf": 0.67}}, "Si_O_Si_bridges": 46, "oxygens_on_one_Si": 4, "O_O_bonds": 0}, "structure_from_the_learned_potentials": {"cell_angstrom": [10.5, 10.5, 29.0], "elements": "Si O Si O O O O O O Si O O O O Si Si O Si O Si O O O O Si O Si Si O O Si O O Si Si Si O O O Si O Si O O O Si Si Si Si O O O O O O O O O O O Si Si O O Si O O Si O O O O Hf O O O O O O O O O O O Hf Hf Hf O Hf O O O O O Hf Hf O O Hf O Hf O O O Hf O O O O Hf Hf O O Hf O O O O Hf Hf O O Hf Hf O O Hf O O Hf O O O Hf Hf O O O Hf O Hf O Hf O La La La O O O La O Zr O O O O Zr O O O La La O O", "tags": "111010101100101011100001100001100000100110101101111001101110001000011100111121222112111212221112212122221211222122212111211211122111122112212222111111111111111111111", "positions_angstrom": [[5.257, 8.722, 12.98], [10.328, 1.147, 10.146], [2.696, 8.804, 11.338], [9.895, 1.526, 5.945], [6.277, 2.834, 12.111], [2.95, 8.216, 5.223], [3.284, 8.91, 9.836], [3.954, 6.67, 8.648], [9.653, 0.138, 12.628], [10.016, 1.4, 11.762], [7.539, 0.433, 5.176], [5.524, 9.154, 5.148], [1.516, 7.683, 11.428], [8.316, 4.594, 7.588], [6.901, 8.84, 10.56], [4.426, 3.384, 8.471], [3.683, 1.917, 12.272], [7.235, 4.486, 8.744], [2.165, 2.137, 10.145], [0.412, 2.685, 6.488], [1.203, 8.597, 7.134], [1.874, 0.763, 8.112], [1.94, 2.366, 6.072], [7.452, 5.877, 9.546], [8.269, 6.184, 10.907], [10.326, 4.081, 5.923], [7.068, 9.426, 5.618], [8.041, 10.284, 8.218], [0.317, 2.795, 8.117], [5.821, 8.21, 9.541], [2.283, 1.443, 11.603], [9.375, 7.399, 7.168], [2.1, 6.208, 6.717], [9.219, 7.242, 5.551], [4.06, 9.236, 5.877], [2.875, 1.327, 6.922], [0.964, 2.003, 12.39], [3.12, 4.274, 8.142], [8.546, 5.795, 5.226], [7.65, 3.405, 11.46], [6.13, 9.445, 11.818], [1.636, 7.568, 5.944], [7.888, 7.716, 11.202], [5.764, 4.244, 8.117], [7.578, 3.343, 9.848], [4.693, 3.153, 11.762], [8.265, 1.59, 6.053], [4.367, 8.203, 8.861], [0.62, 6.923, 10.307], [4.581, 3.224, 10.126], [7.677, 10.024, 9.762], [0.289, 7.352, 5.018], [3.415, 0.221, 5.878], [9.893, 6.045, 10.909], [5.145, 9.896, 14.076], [9.588, 9.929, 7.882], [7.749, 5.003, 11.96], [8.941, 2.609, 11.947], [2.216, 10.32, 11.694], [7.849, 1.303, 7.632], [10.303, 8.498, 7.932], [2.657, 5.803, 8.192], [1.507, 5.99, 9.331], [7.112, 9.356, 7.25], [8.732, 4.411, 6.044], [4.313, 8.902, 7.429], [8.168, 8.371, 5.016], [0.974, 1.694, 9.114], [3.827, 8.286, 12.353], [10.448, 8.121, 9.471], [4.19, 2.051, 7.568], [7.878, 3.098, 5.552], [4.289, 9.984, 18.696], [7.407, 0.297, 16.492], [0.787, 5.982, 20.324], [2.48, 3.528, 18.211], [0.754, 4.292, 23.982], [5.623, 3.314, 18.017], [4.256, 4.292, 23.983], [0.756, 9.541, 23.983], [9.508, 1.882, 21.973], [4.222, 0.769, 20.325], [4.439, 10.237, 16.627], [7.756, 9.54, 23.982], [7.736, 10.051, 18.655], [4.186, 4.736, 18.628], [6.036, 7.362, 19.821], [4.257, 9.54, 23.983], [2.52, 7.372, 19.871], [6.007, 9.858, 22.163], [6.004, 1.885, 21.973], [9.507, 9.857, 22.162], [7.789, 0.769, 20.322], [9.835, 6.094, 18.175], [0.809, 4.663, 18.73], [2.505, 8.39, 23.554], [4.253, 7.1, 23.92], [4.602, 2.18, 15.177], [9.507, 3.141, 23.555], [5.908, 7.466, 13.762], [4.256, 5.725, 22.453], [7.758, 4.291, 23.983], [7.758, 7.099, 23.923], [4.258, 1.851, 23.93], [9.357, 7.346, 19.808], [2.506, 4.61, 22.164], [4.303, 8.492, 20.136], [9.589, 0.543, 18.394], [9.507, 4.605, 22.16], [6.006, 3.14, 23.556], [9.507, 8.39, 23.554], [7.75, 3.209, 19.781], [0.756, 7.099, 23.927], [4.258, 0.478, 22.457], [2.5, 7.136, 21.969], [4.177, 5.968, 20.307], [0.757, 1.85, 23.929], [2.698, 8.698, 18.263], [3.558, 0.31, 15.003], [0.89, 9.972, 18.507], [2.508, 1.888, 21.975], [7.728, 8.601, 20.173], [9.547, 2.114, 19.793], [2.506, 3.142, 23.558], [0.803, 0.747, 20.299], [0.653, 8.48, 19.82], [2.501, 2.118, 19.862], [6.008, 4.608, 22.165], [6.007, 7.133, 21.971], [6.007, 2.255, 19.928], [7.769, 6.044, 20.202], [9.818, 3.408, 18.172], [7.814, 6.365, 15.98], [7.758, 0.475, 22.456], [0.756, 5.727, 22.453], [8.808, 8.396, 17.975], [6.028, 8.796, 18.235], [7.756, 1.849, 23.925], [0.758, 0.478, 22.456], [0.81, 6.287, 15.688], [7.758, 5.724, 22.454], [9.51, 7.133, 21.971], [6.006, 8.39, 23.553], [2.507, 9.862, 22.166], [2.611, 7.468, 16.151], [6.764, 8.7, 15.762], [0.139, 10.304, 14.699], [4.294, 4.326, 12.795], [0.594, 8.95, 16.742], [4.118, 5.244, 15.631], [6.14, 5.137, 14.469], [1.94, 1.519, 15.078], [9.686, 7.318, 16.34], [4.238, 3.333, 20.129], [5.995, 0.862, 18.477], [8.981, 8.678, 15.031], [0.795, 3.275, 20.204], [6.105, 1.885, 16.508], [2.511, 0.72, 18.367], [7.14, 3.419, 15.828], [2.302, 9.299, 14.653], [2.819, 3.638, 14.723], [7.77, 4.716, 17.862], [5.74, 6.048, 18.27], [2.511, 6.06, 18.282]]}, "structure_after_r2SCAN": {"cell_angstrom": [10.5, 10.5, 29.0], "elements": "Si O Si O O O O O O Si O O O O Si Si O Si O Si O O O O Si O Si Si O O Si O O Si Si Si O O O Si O Si O O O Si Si Si Si O O O O O O O O O O O Si Si O O Si O O Si O O O O Hf O O O O O O O O O O O Hf Hf Hf O Hf O O O O O Hf Hf O O Hf O Hf O O O Hf O O O O Hf Hf O O Hf O O O O Hf Hf O O Hf Hf O O Hf O O Hf O O O Hf Hf O O O Hf O Hf O Hf O La La La O O O La O Zr O O O O Zr O O O La La O O", "tags": "111010101100101011100001100001100000100110101101111001101110001000011100111121222112111212221112212122221211222122212111211211122111122112212222111111111111111111111", "positions_angstrom": [[5.196, 8.922, 12.992], [10.296, 1.131, 10.091], [2.683, 8.851, 11.323], [9.895, 1.526, 5.945], [6.231, 2.842, 12.101], [2.95, 8.216, 5.223], [3.335, 8.897, 9.847], [3.954, 6.67, 8.648], [9.566, 0.133, 12.567], [9.952, 1.371, 11.694], [7.539, 0.433, 5.176], [5.524, 9.154, 5.148], [1.531, 7.7, 11.408], [8.316, 4.594, 7.588], [6.888, 8.832, 10.552], [4.426, 3.384, 8.471], [3.64, 1.978, 12.293], [7.232, 4.492, 8.746], [2.106, 2.218, 10.154], [0.412, 2.685, 6.488], [1.203, 8.597, 7.134], [1.874, 0.763, 8.112], [1.94, 2.366, 6.072], [7.473, 5.883, 9.537], [8.264, 6.187, 10.914], [10.326, 4.081, 5.923], [7.068, 9.426, 5.618], [8.041, 10.284, 8.218], [0.317, 2.795, 8.117], [5.858, 8.181, 9.495], [2.245, 1.491, 11.595], [9.375, 7.399, 7.168], [2.1, 6.208, 6.717], [9.219, 7.242, 5.551], [4.06, 9.236, 5.877], [2.875, 1.327, 6.922], [0.89, 1.934, 12.382], [3.12, 4.274, 8.142], [8.546, 5.795, 5.226], [7.609, 3.402, 11.457], [6.059, 9.486, 11.741], [1.636, 7.568, 5.944], [7.845, 7.706, 11.233], [5.764, 4.244, 8.117], [7.545, 3.344, 9.843], [4.655, 3.23, 11.748], [8.265, 1.59, 6.053], [4.391, 8.191, 8.858], [0.622, 6.93, 10.308], [4.56, 3.189, 10.107], [7.686, 10.006, 9.756], [0.289, 7.352, 5.018], [3.415, 0.221, 5.878], [9.891, 6.065, 10.923], [5.152, 10.188, 13.97], [9.588, 9.929, 7.882], [7.731, 5.001, 11.947], [8.915, 2.611, 11.905], [2.19, 10.376, 11.549], [7.849, 1.303, 7.632], [10.303, 8.498, 7.932], [2.657, 5.803, 8.192], [1.498, 5.994, 9.321], [7.112, 9.356, 7.25], [8.732, 4.411, 6.044], [4.313, 8.902, 7.429], [8.168, 8.371, 5.016], [0.967, 1.697, 9.111], [3.754, 8.416, 12.436], [10.444, 8.122, 9.466], [4.19, 2.051, 7.568], [7.878, 3.098, 5.552], [4.462, 10.57, 18.461], [7.554, 0.721, 16.252], [0.955, 6.562, 20.092], [2.571, 4.089, 17.784], [0.921, 4.884, 23.726], [5.806, 3.837, 17.732], [4.422, 4.884, 23.726], [0.922, 10.133, 23.727], [9.674, 2.475, 21.717], [4.4, 1.375, 20.074], [4.566, 10.987, 16.395], [7.922, 10.132, 23.726], [7.91, 10.587, 18.385], [4.376, 5.366, 18.206], [6.187, 7.92, 19.576], [4.423, 10.132, 23.726], [2.707, 7.939, 19.638], [6.173, 10.45, 21.907], [6.171, 2.477, 21.717], [9.673, 10.449, 21.906], [8.002, 1.324, 20.051], [9.968, 6.6, 17.993], [0.958, 5.248, 18.514], [2.672, 8.982, 23.297], [4.419, 7.692, 23.664], [4.678, 2.819, 15.005], [9.673, 3.733, 23.299], [5.812, 7.685, 13.832], [4.423, 6.317, 22.196], [7.924, 4.883, 23.727], [7.925, 7.691, 23.667], [4.424, 2.443, 23.673], [9.49, 7.905, 19.574], [2.672, 5.202, 21.908], [4.466, 9.101, 19.911], [9.771, 1.056, 18.1], [9.673, 5.197, 21.904], [6.173, 3.732, 23.3], [9.673, 8.982, 23.298], [7.918, 3.755, 19.533], [0.922, 7.691, 23.671], [4.424, 1.07, 22.201], [2.667, 7.728, 21.713], [4.368, 6.567, 20.009], [0.923, 2.442, 23.672], [2.894, 9.264, 18.004], [3.665, 0.962, 14.737], [1.066, 10.517, 18.289], [2.674, 2.48, 21.718], [7.882, 9.175, 19.921], [9.712, 2.646, 19.533], [2.672, 3.734, 23.301], [0.948, 1.308, 20.04], [0.812, 9.038, 19.572], [2.672, 2.7, 19.617], [6.174, 5.2, 21.908], [6.173, 7.726, 21.715], [6.141, 2.851, 19.669], [7.921, 6.614, 19.969], [10.02, 3.921, 17.902], [8.079, 6.766, 15.796], [7.924, 1.067, 22.199], [0.922, 6.319, 22.197], [8.906, 8.865, 17.696], [6.152, 9.346, 17.977], [7.923, 2.441, 23.669], [0.924, 1.07, 22.2], [1.076, 6.565, 15.593], [7.925, 6.317, 22.197], [9.676, 7.725, 21.715], [6.172, 8.982, 23.296], [2.674, 10.454, 21.909], [2.767, 8.077, 15.923], [6.984, 8.99, 15.613], [0.149, 10.804, 14.659], [4.326, 4.531, 12.601], [0.754, 9.35, 16.557], [4.232, 5.689, 15.901], [5.958, 5.224, 14.269], [1.966, 2.052, 15.095], [9.888, 7.686, 16.141], [4.348, 3.933, 19.754], [6.187, 1.401, 18.266], [9.166, 9.038, 14.85], [0.983, 3.847, 19.951], [6.213, 2.291, 16.289], [2.668, 1.286, 18.156], [7.275, 3.786, 15.527], [2.373, 9.938, 14.485], [2.486, 4.21, 15.388], [7.934, 5.18, 17.59], [5.961, 6.619, 18.005], [2.638, 6.629, 18.069]]}, "run_times": ["melt and quench of 2 cells with the learned potential PET-MAD, 64 runs (165 atoms): 2,070 to 5,464 s each on 4 vCPUs (AMD EPYC, Intel Xeon).", "r²SCAN relaxation, 128 runs (165 atoms): 116 to 907 s each on 16 vCPUs (AMD EPYC, Intel Xeon).", "HSE06 single point, 4 runs (165 atoms): 551 to 879 s each on 16 vCPUs (AMD EPYC, Intel Xeon)."]}